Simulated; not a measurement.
{"formula": "KB3O5", "space_group": "P2_1/c", "property": "relaxed structure and ground state", "method": {"name": "vdW-DF-cx", "program": "VASP 6.6.1", "in_general": "The crystal is relaxed with density functional theory in VASP, a plane-wave PAW code, using vdW-DF-cx, a nonlocal van der Waals functional, with spin. DFT starts from a learned potential's guess (PET-MAD or PET-OMat) where that lies near the starting structure, and from the starting structure too where the guess goes far. A few collinear magnetic orders are tried wherever a moment survives, and the relaxation keeps the starting symmetry unless such an order lowers it. All this is at 0 K, for perfectly ordered crystals, without zero-point energy, spin–orbit coupling or a Hubbard U. VASP gives the energies, forces and stresses, and our own optimiser moves the atoms and the cell, with the stress corrected for the finite cutoff."}, "values": {"volume_Å3_per_atom": 12.1, "density_g_per_cm3": 2.31, "formation_energy_eV_per_atom": -2.482, "band_gap_eV": 5.45, "least_direct_gap_eV": 5.45, "magnetic_order": "none"}, "structure": {"cell": {"a": 9.301, "b": 6.675, "c": 21.118, "beta": 94.48}, "sites": [["K", "4e", 0.0694, 0.0552, 0.264], ["K", "4e", 0.2288, 0.6959, 0.5381], ["K", "4e", 0.4, 0.69, 0.3827], ["B", "4e", 0.0165, 0.2031, 0.1118], ["B", "4e", 0.1051, 0.1416, 0.9011], ["B", "4e", 0.1489, 0.0042, 0.4221], ["B", "4e", 0.2017, 0.0747, 0.6682], ["B", "4e", 0.2596, 0.24, 0.572], ["B", "4e", 0.334, 0.2483, 0.9643], ["B", "4e", 0.3526, 0.7044, 0.2169], ["B", "4e", 0.4149, 0.0205, 0.279], ["B", "4e", 0.4873, 0.219, 0.372], ["O", "4e", 0.0163, 0.0045, 0.8697], ["O", "4e", 0.0604, 0.1563, 0.3946], ["O", "4e", 0.0798, 0.1919, 0.6693], ["O", "4e", 0.1156, 0.694, 0.9139], ["O", "4e", 0.1207, 0.1938, 0.0622], ["O", "4e", 0.22, 0.9209, 0.7101], ["O", "4e", 0.2312, 0.0951, 0.935], ["O", "4e", 0.2733, 0.0465, 0.4581], ["O", "4e", 0.3028, 0.1194, 0.6244], ["O", "4e", 0.3202, 0.8725, 0.2586], ["O", "4e", 0.3641, 0.2083, 0.0325], ["O", "4e", 0.3811, 0.1071, 0.3369], ["O", "4e", 0.3901, 0.7221, 0.6545], ["O", "4e", 0.4696, 0.2271, 0.9333], ["O", "4e", 0.4681, 0.5802, 0.2503]], "relaxed_in": "vdW-DF-cx", "starting_structure": "one from the Crystallography Open Database (Filatov et al., 2004), in which we moved two misplaced O atoms to complete its borate groups", "before_relaxation": {"space_group": "P2_1/c", "cell": {"a": 9.319, "b": 6.648, "c": 21.094, "beta": 94.38}, "sites": [["K", "4e", 0.0681, 0.0364, 0.2601], ["K", "4e", 0.2305, 0.6987, 0.5378], ["K", "4e", 0.4034, 0.6857, 0.3836], ["B", "4e", 0.0176, 0.2026, 0.112], ["B", "4e", 0.106, 0.1423, 0.9003], ["B", "4e", 0.1471, 0.0038, 0.4208], ["B", "4e", 0.2006, 0.0729, 0.6672], ["B", "4e", 0.255, 0.2394, 0.5708], ["B", "4e", 0.3315, 0.2496, 0.9634], ["B", "4e", 0.3526, 0.7031, 0.2159], ["B", "4e", 0.4161, 0.0157, 0.279], ["B", "4e", 0.4854, 0.2147, 0.3722], ["O", "4e", 0.0178, 0.0047, 0.8698], ["O", "4e", 0.0616, 0.157, 0.3927], ["O", "4e", 0.0824, 0.194, 0.6693], ["O", "4e", 0.1127, 0.6931, 0.9129], ["O", "4e", 0.1206, 0.1919, 0.0627], ["O", "4e", 0.2214, 0.916, 0.7075], ["O", "4e", 0.2298, 0.0962, 0.9343], ["O", "4e", 0.2695, 0.0461, 0.4576], ["O", "4e", 0.2992, 0.1155, 0.6224], ["O", "4e", 0.3292, 0.8743, 0.2507], ["O", "4e", 0.36, 0.2093, 0.0316], ["O", "4e", 0.3835, 0.098, 0.3376], ["O", "4e", 0.3934, 0.7232, 0.6542], ["O", "4e", 0.4656, 0.2299, 0.9328], ["O", "4e", 0.4668, 0.5771, 0.2489]]}}, "notes_on_the_results": {"notes": ["Relaxed KB₃O₅: space group P2_1/c, 108 atoms in the primitive cell, 12.10 Å³ per atom, 2.31 g/cm³", "Neighbours: K1 has 7 O at 2.62 to 3.19 Å [1 more O at 3.57 Å]. K2 has 10 O at 2.78 to 3.41 Å [1 more O at 3.74 Å]. K3 has 9 O at 2.72 to 3.14 Å [1 more O at 3.50 Å]. B1, B6 and B7 have 4 O at 1.47 to 1.50 Å. B2, B3, B4, B5, B8 and B9 have 3 O at 1.35 to 1.41 Å. O1 and O2 have 2 B at 1.37 to 1.48 Å (119 to 129° apart) and 2 K (1 at 2.85 to 2.90 and 1 at 3.29 to 3.36 Å). O3, O4, O7 and O10 have 2 B at 1.36 to 1.50 Å (122 to 132° apart) and 2 K at 2.62 to 2.93 Å. O5, O6, O13 and O15 have 2 B at 1.35 to 1.49 Å (121 to 123° apart) and 1 K at 2.78 to 3.01 Å. O8, O9 and O12 have 2 B at 1.36 to 1.48 Å (119 to 123° apart) and 2 K at 2.93 to 3.41 Å. O11 and O14 have 2 B at 1.37 to 1.47 Å (117 to 125° apart) and 2 K at 2.72 to 3.03 Å. The shortest K–B distance is 3.12 Å and K–K 3.61 Å.", "DFT ends in this structure both from the starting structure and from a learned potential's guess.", "Formation energy: −2.482 eV per atom, from bcc K (space group Im-3m), α-rhombohedral B (space group R-3m) and O₂ molecules.", "Magnetism: no moments survive from a start with parallel spins.", "Band gap (vdW-DF-cx): 5.45 eV, direct, at Γ."]}, "run_times": {"this_calculation": ["The learned potential PET-MAD, first guess at the structure, which DFT may not use (108 atoms): 45 s on 4 vCPUs (AMD EPYC).", "VASP, vdW-DF-cx single point, 3 runs (108 atoms): from 12 min (6 k-points, spin-polarised, light settings) to 23 min (18 k-points) on 32 vCPUs, summing to 50 min.", "The learned potential PET-OMat, finite-difference Hessian to precondition DFT's relaxation, 2 runs (108 atoms): 81 s to 1.8 min each on 4 vCPUs (AMD EPYC).", "VASP, vdW-DF-cx relaxation, 2 runs (108 atoms): 49 min (6 k-points, 5 steps) and 69 min (4 k-points, 8 steps) on 32 vCPUs (Intel Xeon).", "VASP, vdW-DF-cx single point with band energies (108 atoms, 8 k-points, bands at 59 k-points): 1.7 h on 32 vCPUs (AMD EPYC).", "Together these used 144 vCPU-hours."]}}